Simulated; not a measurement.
{"formula": "Rb4U3NbO12", "space_group": "Im-3m", "property": "band gap", "method": {"name": "HSE06, without phonons or spin–orbit coupling", "program": "dft", "known_error": "We have no test on such magnets, and in our tests on four magnetic dioxides of actinides HSE06 missed the measured gap by 0.3 eV on average."}, "notes": ["Spin–orbit coupling, which is left out, splits a partly filled f shell, and may change this gap markedly.", "The remaining notes are on the crystal's structure and ground state.", "The ground state's moments on uranium are the spins alone, without the orbital moments that spin–orbit coupling brings. The real moments on uranium, and their order, may be quite different, or they may vanish.", "r²SCAN+U can choose the wrong magnetic order, or give one to a crystal that really has none."], "caution": "The crystal's structure or ground state is in some doubt; see the notes after the results.", "structure": {"cell": {"a": 8.527}, "sites": [["Rb", "8c", 0.25, 0.25, 0.25], ["U", "6b", 0, 0.5, 0.5], ["Nb", "2a", 0, 0, 0], ["O", "12d", 0.25, 0, 0.5], ["O", "12e", 0.2389, 0, 0]], "relaxed_in": "r²SCAN+U (U = 1 eV on uranium)", "starting_structure": "a calculated one from the Alexandria database"}, "values": {"band_gap_eV": 3.64, "gap_type": null, "least_direct_gap_eV": null, "band_gap_with_spin_orbit_eV": null, "sizes_of_the_largest_moments_within_atomic_spheres_μB": {"U": 0.89}}, "ground_state": {"method": "r²SCAN+U", "program": "dft", "energy_above_hull_meV_per_atom": 27, "band_gap_eV": 2.48, "band_gap_with_spin_orbit_eV": 2.08, "magnetic_order": "antiferromagnetic"}, "notes_on_the_results": {"notes": ["Whether the gap is direct is left open, since the calculated cell, of 40 atoms, is nearly 8 copies of a smaller one, whose bands it folds together.", "HSE06 with spin–orbit coupling isn't set up here for magnets. The change that the coupling makes in r²SCAN+U would leave a gap of 3.24 eV, but what it does to this partly filled shell there needn't hold in HSE06.", "The remaining notes are on the crystal's structure and ground state.", "The ground state's band edges weren't searched for again with spin–orbit coupling, so its gap with that may be too wide."]}, "run_times": {"this_property": ["HSE06 single point with band energies, 2 runs (40 atoms, 3×3×3 k-mesh, bands at 4 k-points, spin-polarised): 7.8 to 11 min each on 32 vCPUs (Intel Xeon).", "PBEsol+U single point, 2 runs (40 atoms, 4 k-points, spin-polarised): 36 to 63 s each on 4 vCPUs (Intel Xeon).", "PBEsol+U search for the lowest filling of the orbitals (40 atoms, 4 k-points, spin-polarised, light settings): 98 s on 4 vCPUs (Intel Xeon).", "Together these used 10 vCPU-hours."]}}